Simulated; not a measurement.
{"title": "The resistivity that dilute O adds to CaSi", "method": "Plane-wave PAW DFT in our DFT code, at 570 eV with a Fermi–Dirac smearing of 0.1 eV. In a small cell of 64 sites, r²SCAN relaxed each defect from one or more shaken starts with no symmetry, and the lowest end was searched for lower electronic and magnetic states in each functional but LAK, which is run without spin, and only where r²SCAN finds no moment. A moment that gains under 0.01 eV is dropped. That form, and up to two within 0.2 eV of it, were then relaxed with their symmetry held in a large cell of 192 sites at the crystal's own lattice, which chose between them. The resistivity is that of a lone defect in the infinite metal, to all orders in the large cell's self-consistent potential (on 3×3×3 k-points), and is averaged over its equivalent sites and orientations. One at.% is one defect for each 100 of the crystal's atoms. At the Ca site and the Si site, a separate search in that small cell began with the guest in holes beside the empty site, or in the place of an unlike neighbour that had moved onto it. A few of its lowest new ends were further starts, and were ranked in the large cell too. One is taken if it's lower by about 0.02 eV or more. At the Ca site, a lower form of another sort, with the guest well off that site or a host atom off its own, is given separately, as a pair. Its gain is from the final runs, while the energies of the next lowest ends are the relaxations', so the two can differ. PBEsol, RPBE and LAK take the same structure, scaled to their own volume of the crystal. It's the cold, dilute limit, with no phonons, clusters or Kondo effect, and with no spin–orbit coupling unless that is named.", "our tests": "In our r²SCAN tests on about ten symmetric defects in six good metals, a denser mesh or a smearing of 0.04 eV changed the resistivity by at most 2%, and a cell of half the size by at most 4% (or 5% for one very weak scatterer). On 28 impurities' places, about twice as many fresh starts of the same kinds found nothing lower by more than about 0.01 eV, but other kinds of start often did. The functionals' spread is no bound on the error. Every guest between the sites also had a separate search, which began with it in a host atom's place. That found a lower form for about one in twelve, all in compounds, and their records give that form or tell of it. About half of all the guests between the sites also had a wider search in VASP, which led to a form lower than ours for about 4% of them, so some of the rest probably have one too. Where H, B, C, N, O, F, P, S, Cl or Ar stands for a host atom, it was also searched from farther off that site. That found a lower form or pair at about one site in five, as their records say. Other guests had that search only in a few roomy hosts. About 600 of the searched sites also had a wider search in VASP, which led to a still lower form or pair at about 4% of them, so some of the rest probably have one too.", "lab check": "This method passed its lab check on elemental metals. The main method differed from the measured residual resistivities of 67 solutes and vacancies, in 12 elemental metals, by 30% on average, where our limit for passing is 35%. The 6 vacancies were off by a factor of 1.6 on average (5 too high), and the 12 solutes in cobalt by a factor of 1.6 on average (11 too low). The worst was a magnetic solute, too low by a factor of 4.9 in r²SCAN, but within a quarter in three other functionals. The main method differed from 6 less certain values, among them Ru's only two, by a factor of 2.3 on average. We found no measurement for Rh, Ir or a compound.", "host": {"formula": "CaSi", "structure": "CrB type", "space group": "Cmcm (63)", "a, b and c in r²SCAN, Å": [4.542, 10.705, 3.899]}, "defects": [{"defect": "O between the sites", "the added resistivity in the dilute limit, in µΩ·cm per at.%, as a mean over directions": {"r²SCAN": 30.5, "PBEsol": 27.7, "RPBE": 28.6, "LAK": 33.8}, "the methods' range, as % of their mean": 20, "that resistivity along each axis, in r²SCAN": {"a": 36.7, "b": 40.2, "c": 14.6}, "that resistivity from the small cell, in r²SCAN": {"relaxed": 29.7}, "the relaxed defect, in r²SCAN": {"nearest atoms' distances from it, Å (and those of their sites in the perfect crystal)": ["1 Si at 1.70 (1.52)"], "largest move of a host atom, Å": 0.19, "swelling of the crystal at a fixed number of sites, Å³, from the stress": 5.9, "Bader charge, e": -1.65, "host atoms' median Bader charges, e": {"Ca": 1.33, "Si": -1.33}}, "search": {"starts": 7, "of which ended in this form": 4, "next lowest ends, in r²SCAN": [{"eV higher, in the small cell": 0.48, "nearest atoms": {"Ca": 4}, "shortest distance, Å": 2.18}, {"eV higher, in the small cell": 0.69, "nearest atoms": {"Si": 1, "Ca": 3}, "shortest distance, Å": 1.87}, {"eV higher, in the small cell": 1.65, "nearest atoms": {"Si": 2}, "shortest distance, Å": 1.77}]}}, {"defect": "O beside a vacancy on the Ca site", "the added resistivity in the dilute limit, in µΩ·cm per at.%, as a mean over directions": {"r²SCAN": 58.6, "PBEsol": 49.5, "RPBE": 51.5, "LAK": 70.4}, "the methods' range, as % of their mean": 36, "that resistivity along each axis, in r²SCAN": {"a": 59.7, "b": 82.3, "c": 34.0}, "that resistivity from the small cell, in r²SCAN": {"relaxed": 58.4, "with the host's atoms left on their sites": 58.4}, "the relaxed defect, in r²SCAN": {"nearest atoms' distances from it, Å (and those of their sites in the perfect crystal)": ["1 Si at 1.66 (1.45)"], "largest move of a host atom, Å": 0.21, "distance from the site's middle, Å": 2.49, "swelling of the crystal at a fixed number of sites, Å³, from the stress": 4.6, "Bader charge, e": -1.62, "host atoms' median Bader charges, e": {"Ca": 1.33, "Si": -1.33}}, "search": {"starts": 7, "of which ended in this form": 2, "next lowest ends, in r²SCAN": [{"eV higher, in the large cell": 0.05, "nearest atoms": {"Si": 1}, "shortest distance, Å": 1.68}, {"eV higher, in the small cell": 0.94, "nearest atoms": {"Si": 1}, "shortest distance, Å": 1.74}, {"eV higher, in the small cell": 2.24, "nearest atoms": {"Si": 2}, "shortest distance, Å": 1.79}]}, "doubts": ["Some of these results are doubtful; see the notes after them."], "notes_on_the_results": {"doubts": ["In r²SCAN it's only metastable, since the same atoms are 0.47 eV lower as a pair: O in a hole 3.5 Å from a vacancy on the Ca site."]}}, {"defect": "O bound to a vacancy on the Si site", "the added resistivity in the dilute limit, in µΩ·cm per at.%, as a mean over directions": {"r²SCAN": 68.1, "PBEsol": 56.2, "RPBE": 59.2, "LAK": 84.1}, "the methods' range, as % of their mean": 42, "that resistivity along each axis, in r²SCAN": {"a": 59.8, "b": 99.4, "c": 44.9}, "that resistivity from the small cell, in r²SCAN": {"relaxed": 69.3, "with the host's atoms left on their sites": 55.4}, "the relaxed defect, in r²SCAN": {"nearest atoms' distances from it, Å (and those of their sites in the perfect crystal)": ["1 Ca at 2.14 (1.94)", "1 Ca at 2.26 (2.55)", "1 Ca at 2.33 (2.95)", "1 Ca at 2.37 (3.20)"], "largest move of a host atom, Å": 0.85, "distance from the site's middle, Å": 1.36, "swelling of the crystal at a fixed number of sites, Å³, from the stress": 4.2, "Bader charge, e": -1.51, "host atoms' median Bader charges, e": {"Ca": 1.33, "Si": -1.33}}, "search": {"starts": 8, "of which ended in this form": 3, "next lowest ends, in r²SCAN": [{"eV higher, in the large cell": 0.0, "nearest atoms": {"Ca": 3}, "shortest distance, Å": 2.11}, {"eV higher, in the small cell": 0.85, "nearest atoms": {"Si": 1}, "shortest distance, Å": 1.8}]}, "doubts": ["Some of these results are doubtful; see the notes after them."], "notes_on_the_results": {"doubts": ["A host atom has moved 0.85 Å from its site, so the name says only how the defect began, and the method is less reliable for it.", "Another form lies within 0.04 eV, and may be the real one."]}}], "lower pairs": [{"defect": "O in a hole 3.5 Å from a vacancy on the Ca site", "the added resistivity in the dilute limit, in µΩ·cm per at.%, as a mean over directions": {"r²SCAN": 64.1, "PBEsol": 52.6, "RPBE": 55.7, "LAK": 78.2}, "the methods' range, as % of their mean": 41, "its energy less that of O beside a vacancy on the Ca site, which has the same atoms, eV": {"r²SCAN": -0.47, "PBEsol": -0.45, "RPBE": -0.36}, "that resistivity along each axis, in r²SCAN": {"a": 75.0, "b": 77.7, "c": 39.7}, "that resistivity from the small cell, in r²SCAN": {"relaxed": 62.2, "with the host's atoms left on their sites": 64.8}, "the relaxed defect, in r²SCAN": {"nearest atoms' distances from it, Å (and those of their sites in the perfect crystal)": ["1 Si at 1.70 (1.50)"], "largest move of a host atom, Å": 0.21, "distance from the site's middle, Å": 3.49, "swelling of the crystal at a fixed number of sites, Å³, from the stress": 3.7, "Bader charge, e": -1.64, "host atoms' median Bader charges, e": {"Ca": 1.33, "Si": -1.33}}, "search": {"starts": 8, "of which ended in this form": 1, "next lowest ends, in r²SCAN": [{"eV higher, in the large cell": 0.48, "nearest atoms": {"Si": 1}, "shortest distance, Å": 1.66}]}}], "where it sits": {"about": "Each place's energy over the lowest one's, in eV, with any host atom that it replaces returned to the crystal. Vibrations are left out, and this doesn't say how much dissolves. The energies depend on the host's chemical potentials, and are given at the two outer bounds, where one of its own point defects costs nothing. A compound that forms a second phase first can stop an eV or more short of either. A functional is left out if those defects lack it, or if in it they would form by themselves. A place that is lowest at both bounds is lowest at any composition, and otherwise these don't settle it.", "at the bound that is rich in Ca": {"between the sites": {"r²SCAN": 0.55, "PBEsol": 0.27, "RPBE": 0.39}, "beside a vacancy on the Ca site": {"r²SCAN": 3.65, "PBEsol": 3.65, "RPBE": 3.02}, "bound to a vacancy on the Si site": {"r²SCAN": 0.0, "PBEsol": 0.0, "RPBE": 0.0}, "in a hole 3.5 Å from a vacancy on the Ca site": {"r²SCAN": 3.17, "PBEsol": 3.21, "RPBE": 2.66}}, "at the bound that is rich in Si": {"between the sites": {"r²SCAN": 0.0, "PBEsol": 0.0, "RPBE": 0.0}, "beside a vacancy on the Ca site": {"r²SCAN": 0.51, "PBEsol": 0.83, "RPBE": 0.4}, "bound to a vacancy on the Si site": {"r²SCAN": 2.03, "PBEsol": 2.28, "RPBE": 1.84}, "in a hole 3.5 Å from a vacancy on the Ca site": {"r²SCAN": 0.04, "PBEsol": 0.39, "RPBE": 0.04}}, "halfway between those": {"between the sites": {"r²SCAN": 0.0, "PBEsol": 0.0, "RPBE": 0.0}, "beside a vacancy on the Ca site": {"r²SCAN": 1.8, "PBEsol": 2.11, "RPBE": 1.52}, "bound to a vacancy on the Si site": {"r²SCAN": 0.74, "PBEsol": 1.01, "RPBE": 0.72}, "in a hole 3.5 Å from a vacancy on the Ca site": {"r²SCAN": 1.33, "PBEsol": 1.66, "RPBE": 1.15}}}, "series": ["The resistivity of O between the sites in conductors for wiring", "The resistivity of foreign atoms between the sites of CaSi", "The resistivity of O in place of an atom in conductors for wiring", "The resistivity of foreign atoms on the Ca site of CaSi", "The resistivity of foreign atoms on the Si site of CaSi", "The resistivity of O paired with a vacancy or a displaced atom in conductors for wiring"], "structures, in r²SCAN": {"crystal": {"primitive vectors, Å": [[0.0, 0.0, -3.899], [-4.5422, 0.0, 0.0], [-2.2711, 5.3524, 0.0]], "atoms, Å": ["Ca -2.2711 3.8699 -2.9242", "Ca -4.5422 1.4825 -0.9747", "Si -2.2711 0.7349 -2.9242", "Si -4.5422 4.6175 -0.9747"], "supercell, in primitive vectors": [[0, -4, 0], [3, 1, 2], [-3, 1, 2]]}, "O between the sites": {"place in the crystal, Å": [-3.477, 3.529, -0.975], "nearest atoms, from there": ["O 0 0 0", "Si -1.239 1.169 0", "Ca -1.01 -2.024 0", "Ca 1.213 0.31 -1.896", "Ca 1.213 0.31 1.896", "Si -1.04 2.589 1.941", "Si -1.04 2.589 -1.941", "Ca 1.228 3.363 0", "Si 1.226 -2.835 -1.977", "Si 1.226 -2.835 1.977", "Si 3.538 1.097 0", "Ca -3.395 0.339 -1.964", "Ca -3.395 0.339 1.964", "Ca 3.495 -2.068 0", "Si -1.083 1.079 -3.887", "Si -1.083 1.079 3.887", "Si 1.221 -4.278 0", "Ca -1.058 -2.055 -3.903", "Ca -1.058 -2.055 3.903", "Si 3.483 2.564 1.948", "Si 3.483 2.564 -1.948", "Si -3.326 -2.782 -1.949", "Si -3.326 -2.782 1.949", "Ca -3.401 3.34 0", "Ca 1.207 3.302 3.888", "Ca 1.207 3.302 -3.888"]}, "O beside a vacancy on the Ca site": {"place in the crystal, Å": [-2.271, 3.87, -2.924], "nearest atoms, from there": ["O -1.308 -0.328 2.09", "Si 2.311 0.77 -1.95", "Si -2.329 0.772 -1.948", "Si 2.372 0.786 1.961", "Si 2.336 2.21 0.003", "Si -2.447 0.865 1.928", "Si -2.309 2.271 -0.023", "Si 0.019 -3.291 -0.014", "Ca 0.002 2.855 -1.874", "Ca 0.012 2.885 1.876", "Ca -2.153 -2.345 1.907", "Ca -2.199 -2.346 -1.893", "Ca 2.206 -2.352 1.898", "Ca 2.212 -2.351 -1.9", "Ca 0.014 -0.034 3.821", "Ca -0.003 0.012 -3.852", "Ca 4.568 0.017 0.001", "Ca -4.606 0.023 -0.025", "Si 0.003 -3.153 -3.881", "Si -2.281 2.224 -3.892", "Si 2.282 2.23 -3.893", "Si 2.296 2.238 3.898", "Si -2.259 2.285 3.899", "Si 0.021 -3.201 3.917", "Si 0.017 -4.69 1.969", "Si 0.006 -4.69 -1.979", "Si -4.52 -3.114 0.003"]}, "O bound to a vacancy on the Si site": {"place in the crystal, Å": [-2.271, 0.735, -2.924], "nearest atoms, from there": ["O -0.415 1.263 0.279", "Ca 1.546 0.751 1.512", "Ca -1.754 0.793 -1.572", "Si 0.078 -1.586 -2.055", "Si -0.026 -1.722 2.14", "Ca -1.999 0.793 1.827", "Ca 2.212 0.725 -2.032", "Ca -2.152 -2.27 0.018", "Ca 2.191 -2.292 -0.004", "Ca -0.052 3.355 0.018", "Si 0.032 -0.061 -3.934", "Si -0.022 -0.095 3.937", "Si 4.355 0.002 0.002", "Si -4.403 0.009 0.006", "Si 2.258 3.892 -1.95", "Si 2.246 3.915 1.943", "Si -2.277 3.942 -1.954", "Ca -2.222 -2.201 -3.87", "Si -2.296 3.975 1.984", "Ca 2.258 -2.222 3.896", "Ca -0.008 3.158 -3.919", "Ca -0.014 3.167 3.912", "Ca 0.005 -4.636 -1.99", "Ca -2.274 -2.25 3.921", "Ca 2.271 -2.256 -3.929", "Ca 0.002 -4.669 2", "Si -4.486 -1.464 -1.93"]}, "O in a hole 3.5 Å from a vacancy on the Ca site": {"place of the site that lost its atom, Å": [-2.271, 3.87, -2.924], "nearest atoms, from there": ["Si -2.308 0.724 -1.966", "Si -2.308 0.724 1.966", "Si 2.323 0.772 -1.954", "Si 2.323 0.772 1.954", "Si -2.453 2.114 0", "Si 0 -3.25 0", "Si 2.398 2.206 0", "Ca 0.009 2.866 1.84", "Ca 0.009 2.866 -1.84", "O -1.207 3.274 0", "Ca 2.213 -2.348 -1.902", "Ca 2.213 -2.348 1.902", "Ca -2.214 -2.356 -1.899", "Ca -2.214 -2.356 1.899", "Ca -0.001 0.01 -3.846", "Ca -0.001 0.01 3.846", "Ca 4.57 0.012 0", "Ca -4.625 -0.021 0", "Si 0.001 -3.149 -3.885", "Si 0.001 -3.149 3.885", "Si -2.301 2.236 3.887", "Si -2.301 2.236 -3.887", "Si 2.299 2.229 3.895", "Si 2.299 2.229 -3.895", "Si 0.002 -4.666 1.969", "Si 0.002 -4.666 -1.969", "Si 4.525 -3.124 0", "Ca -2.214 5.294 0"]}}, "run_times": ["r²SCAN relaxation of the perfect crystal in our DFT code (4 atoms): 26 s on 8 vCPUs (AMD EPYC).", "r²SCAN relaxations from several starts, without symmetry, in our DFT code, 5 runs (64 to 65 atoms): 229 to 2,413 s each on 16 vCPUs (AMD EPYC, Intel Xeon, Intel Xeon 6975P-C).", "r²SCAN search for lower electronic states in our DFT code, 4 runs (64 to 65 atoms): 169 to 530 s each on 16 vCPUs (AMD EPYC, AMD EPYC 9755, Intel Xeon, Intel Xeon 6975P-C).", "PBEsol stresses of the perfect crystal, for its volume, in our DFT code (4 atoms): 43 s on 8 vCPUs (AMD EPYC).", "PBEsol search for lower electronic states in our DFT code, 4 runs (64 to 65 atoms): 186 to 232 s each on 16 vCPUs (AMD EPYC, Intel Xeon, Intel Xeon 6975P-C).", "RPBE stresses of the perfect crystal, for its volume, in our DFT code (4 atoms): 46 s on 8 vCPUs (AMD EPYC).", "RPBE search for lower electronic states in our DFT code, 4 runs (64 to 65 atoms): 126 to 392 s each on 16 vCPUs (AMD EPYC, Intel Xeon, Intel Xeon Platinum 8488C).", "r²SCAN relaxation in our DFT code, in which at least one calculation stopped for want of memory, 6 runs: 294 to 2,334 s each on 16 vCPUs (AMD EPYC, Intel Xeon, Intel Xeon 6975P-C).", "r²SCAN relaxation in our DFT code, 6 runs (192 to 193 atoms): 26 to 48 s each on one H100.", "r²SCAN residual resistivity in our DFT code, 9 runs (64 to 193 atoms): 91 to 959 s each on 16 vCPUs (AMD EPYC, AMD EPYC 9755, Intel Xeon, Intel Xeon 6975P-C, Intel Xeon Platinum 8488C).", "PBEsol residual resistivity in our DFT code, 2 runs (192 to 193 atoms): 414 to 456 s each on 16 vCPUs (AMD EPYC).", "RPBE residual resistivity in our DFT code, 2 runs (192 to 193 atoms): 815 to 956 s each on 16 vCPUs (AMD EPYC, Intel Xeon 6975P-C).", "LAK stresses of the perfect crystal, for its volume, in our DFT code (4 atoms): 44 s on 8 vCPUs (AMD EPYC).", "LAK residual resistivity in our DFT code, in which at least one calculation stopped for want of memory, 4 runs: 98 to 255 s each on 16 vCPUs (AMD EPYC, AMD EPYC 9755, Intel Xeon 6975P-C).", "LAK residual resistivity in our DFT code, 4 runs (192 to 193 atoms): 37 to 43 s each on one H100.", "r²SCAN single point on the perfect supercell in our DFT code, 2 runs (64 to 192 atoms): 20 to 118 s each on 16 vCPUs (AMD EPYC, Intel Xeon 6975P-C).", "PBEsol single point on the perfect supercell in our DFT code (192 atoms): 81 s on 16 vCPUs (Intel Xeon 6975P-C).", "RPBE single point on the perfect supercell in our DFT code (192 atoms): 89 s on 16 vCPUs (AMD EPYC 9755).", "r²SCAN stresses of the perfect crystal, for its volume, in our DFT code (4 atoms): 25 s on 8 vCPUs (AMD EPYC).", "r²SCAN residual resistivity in our DFT code, in which at least one calculation stopped for want of memory, 2 runs: 437 to 730 s each on 16 vCPUs (Intel Xeon 6975P-C, Intel Xeon Platinum 8488C).", "r²SCAN residual resistivity in our DFT code, 2 runs (192 atoms): 36 to 40 s each on one H100.", "PBEsol residual resistivity in our DFT code, in which at least one calculation stopped for want of memory, 2 runs: 489 to 531 s each on 16 vCPUs (Intel Xeon 6975P-C).", "PBEsol residual resistivity in our DFT code, 2 runs (192 atoms): 25 to 26 s each on one H100.", "RPBE residual resistivity in our DFT code, in which at least one calculation stopped for want of memory, 2 runs: 314 to 765 s each on 16 vCPUs (AMD EPYC 9755, Intel Xeon 6975P-C).", "RPBE residual resistivity in our DFT code, 2 runs (192 atoms): 32 to 34 s each on one H100."]}